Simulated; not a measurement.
{"formula": "TiPt8", "space_group": "I4/mmm", "property": "lattice thermal conductivity", "of": {"temperature_K": 300}, "method": {"name": "the phonons' Boltzmann equation with three-phonon, four-phonon and isotope scattering but none by electrons, and wave-like tunnelling between branches, on forces from r²SCAN", "program": "The DFT code, phono3py 4.13 and FourPhonon 1.3, with our own scripts for the force constants", "known_error": "In our test on six metals, against the lattice's part in published calculations that have the electrons' scattering, three came within 15% and three were about 2 to 4 times too high, and four carbides and nitrides that we checked for their high values were 4 to 9 times too high."}, "notes": ["The conductivity is a mean over directions, for the perfect lattice as it is at 0 K, whether or not that survives to this temperature.", "The force constants were fitted to the forces in 86 randomly displaced supercells, without the long-range forces of Born charges, which need a gap.", "In r²SCAN the crystal has no gap, or one of under 0.1 eV. Heat that electrons carry, which is most of a good metal's, is left out, and so is their scattering of phonons. In our test, InAs, InSb and black phosphorus, whose calculated gaps are under 0.1 eV, came within 13% of their measured conductivities. Cu, TiC and θ-TaN came within 15% of the lattice's part in published calculations that have that scattering, but W was 4 times as high. Al was about 2 to 3.5 times as high as published even without it.", "The strongest bonds set the cubic forces' share, which says little of a loosely held atom.", "The carriers' medians are weighted by the heat that each mode carries, and that of the free path needn't be the product of the other two. These medians follow whichever modes still carry the heat, so more scattering can raise them.", "Branches are counted from the lowest at each wavevector.", "The phonons' mesh has 1,274 wavevectors, and a listed mode's share of the heat is that of all its equivalent wavevectors together. The modes nearest Γ also stand for the longer waves that the mesh misses, so their shares, and those of the lowest frequencies, depend on the mesh.", "Tunnelling between branches is in the conductivity, and is left out of the shares of the heat and of the medians. Tunnelling isn't calculated again for any figure in grains, with one isotope or without four-phonon scattering.", "The grains' walls are taken to scatter every phonon.", "This cell is nearly made up of copies of a smaller one, whose branches it folds together, so tunnelling's share isn't settled. In our test, on structures that a learned potential relaxed and with its forces, practically pure MgO, Si and AlN in cells of 16 to 64 atoms got 11 to 25% less conductivity than in their own cells, and up to 22% of it counted as tunnelling, against under 1%.", "The heat capacity and the diffusivity too are the vibrations' alone.", "The supercells' electrons are smeared by 0.2 eV, which weakens any anomaly that comes from the Fermi surface.", "Wavevectors q are in the reciprocal axes of the conventional cell.", "The values leave out spin–orbit coupling."], "values": {"conductivity_W_per_m_K": 5.2, "conductivity_by_axis_W_per_m_K": {"a": 4.9, "b": 4.9, "c": 5.9}, "isotopically_pure_conductivity_W_per_m_K": 5.3, "conductivity_in_100_nm_grains_W_per_m_K": 4.1, "lattice_thermal_diffusivity_mm2_per_s": 2.0, "isochoric_heat_capacity_MJ_per_m3_K": 2.63, "heat_carriers": {"median_free_path_nm": 15, "median_speed_km_per_s": 1.8, "median_lifetime_ps": 6.9, "percent_of_heat_capacity_that_carries_half_the_heat": 2.8}, "frequency_below_which_heat_is_carried_cm-1": {"50%": 68, "90%": 129}, "percent_of_heat_by_frequency_cm-1": {"0 to 20": 7, "20 to 40": 21, "40 to 60": 17, "60 to 80": 17, "80 to 100": 14, "100 to 120": 11, "120 to 140": 9, "140 to 160": 4, "over 160": 2}, "percent_of_heat_by_branch": {"1": 17, "2": 14, "3": 28, "4": 3, "5": 4, "6": 3, "7 to 27": 31}, "modes_that_carry_the_most_heat": [{"branch": 3, "at": "q = (1/7, 0, 0)", "equivalent_wavevectors": 4, "frequency_cm-1": 25, "speed_km_per_s": 4.3, "lifetime_ps": 54, "percent_of_heat": 3.3}, {"branch": 3, "at": "q = (1/7, 0, 1/13)", "equivalent_wavevectors": 8, "frequency_cm-1": 38, "speed_km_per_s": 4.2, "lifetime_ps": 27, "percent_of_heat": 3.1}, {"branch": 3, "at": "q = (0, 0, 1/13)", "equivalent_wavevectors": 2, "frequency_cm-1": 27, "speed_km_per_s": 4.0, "lifetime_ps": 86, "percent_of_heat": 2.8}, {"branch": 3, "at": "q = (1/7, 1/7, 0)", "equivalent_wavevectors": 4, "frequency_cm-1": 33, "speed_km_per_s": 4.0, "lifetime_ps": 52, "percent_of_heat": 2.5}, {"branch": 3, "at": "q = (1/7, 1/7, 1/13)", "equivalent_wavevectors": 8, "frequency_cm-1": 45, "speed_km_per_s": 4.1, "lifetime_ps": 22, "percent_of_heat": 2.0}, {"branch": 1, "at": "q = (1/7, 0, 0)", "equivalent_wavevectors": 4, "frequency_cm-1": 11, "speed_km_per_s": 1.8, "lifetime_ps": 140, "percent_of_heat": 1.5}, {"branch": 3, "at": "q = (2/7, 1/7, 1/13)", "equivalent_wavevectors": 16, "frequency_cm-1": 60, "speed_km_per_s": 3.9, "lifetime_ps": 9.7, "percent_of_heat": 1.4}, {"branch": 3, "at": "q = (2/7, 1/7, 0)", "equivalent_wavevectors": 8, "frequency_cm-1": 53, "speed_km_per_s": 3.9, "lifetime_ps": 18, "percent_of_heat": 1.3}], "heat_capacity_weighted_anharmonic_linewidth_percent_of_frequency": 1.2, "cubic_forces_at_classical_thermal_displacements_percent_of_harmonic": 16, "four_phonon_percent_of_heat_carrying_phonons_scattering": 6, "tunnelling_percent_of_conductivity": null}, "structure": {"cell": {"a": 8.346, "c": 3.915}, "sites": [["Ti", "2a", 0, 0, 0], ["Pt", "8h", 0.3382, 0.3382, 0], ["Pt", "8i", 0.3289, 0, 0]], "relaxed_in": "r²SCAN", "starting_structure": "a measured one from the Crystallography Open Database"}, "ground_state": {"method": "r²SCAN", "program": "dft", "energy_above_hull_meV_per_atom": 0, "magnetic_order": "none"}, "notes_on_the_results": {"notes": ["The conductivity would be 7% higher without four-phonon scattering, and 2% lower in the relaxation-time approximation.", "Our own correction for the longest sound waves, which phono3py's mesh samples poorly, gives 8% of the conductivity.", "A separate calculation of its harmonic spectrum, by frozen waves, found no imaginary mode at its own wavevectors."]}, "run_times": {"this_property": ["Drawing of randomly displaced supercells: 1 s on 4 vCPUs (AMD EPYC).", "r²SCAN single point, 90 runs: from 15 s (27 atoms, 3×3×3 k-mesh) to 4.9 min (45 atoms, 42 k-points) on 16 vCPUs, summing to 95 min.", "phono3py and FourPhonon, phonon Boltzmann transport with three-phonon scattering and randomly sampled four-phonon processes, after a fit of force constants to given forces (9 atoms, 1,274 three-phonon q-points): 2.7 min on 16 vCPUs (AMD EPYC).", "Together these used 26 vCPU-hours."]}}